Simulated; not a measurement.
{"formula": "Gd5Ru2O12", "space_group": "C2/m", "property": "vacancy", "of": {"defect": "O vacancy", "site": ["O", "4i", 0.0003, 0, 0.6901], "charge": 0}, "method": {"name": "r²SCAN supercell, relaxed in a fixed cell", "program": "dft", "known_error": "In 25 pure metals the vacancy's energy was 0.3 eV from the measured one on average and up to 1.1 eV off, and O's in twelve oxides 0.8 eV and up to 1.9; no alloy or metallic compound was checked, and of magnetic compounds only two oxides, whose O vacancies were 0.3 and 0.9 eV too high."}, "notes": ["It is in an antiferromagnetic supercell of 114 atoms that repeats every 11.4 Å.", "In the compound the chemical potential of O is at most its element's, and wherever it is lower, the vacancy costs less by as much.", "Only the neutral defect was calculated, though in a crystal with a gap a charged one may cost less.", "An element's sites are numbered in the order in which the structure lists them.", "The remaining notes are on the crystal's structure and ground state.", "r²SCAN can choose the wrong magnetic order, or give one to a crystal that really has none."], "caution": "The crystal's structure or ground state is in some doubt; see the notes after the results.", "values": {"formation_energy_with_its_atom_put_in_its_element_eV": 3.68, "the_same_with_no_atom_moved_eV": 4.04, "element_as": "O₂ molecules", "change_of_net_moment_muB": 0.0}, "structure": {"cell": {"a": 12.471, "b": 5.847, "c": 7.428, "beta": 107.47}, "sites": [["Gd", "2a", 0, 0, 0], ["Gd", "4i", 0.304, 0, 0.1412], ["Gd", "4i", 0.3097, 0, 0.6697], ["Ru", "4h", 0, 0.2356, 0.5], ["O", "4i", 0.0003, 0, 0.6901], ["O", "4i", 0.4996, 0, 0.3228], ["O", "8j", 0.1538, 0.2507, 0.0756], ["O", "8j", 0.162, 0.2564, 0.5811]], "relaxed_in": "r²SCAN", "starting_structure": "a calculated one from the Open Quantum Materials Database"}, "ground_state": {"method": "r²SCAN", "program": "dft", "energy_above_hull_meV_per_atom": 0, "magnetic_order": "antiferromagnetic"}, "notes_on_the_results": {"notes": ["Of the sites that DFT relaxed, the cheapest is O1.", "Relaxing moves the nearest atoms: 2 Ru by 0.08 Å inwards on average; 1 Gd by 0.02 Å outwards.", "The crystal's gap in r²SCAN is 1.20 eV, and the vacancy leaves 1.0 electrons in it, about 0.4 eV above the valence band. Further filled levels lie up to about 0.2 eV above the valence band.", "A learned potential (PET-OMat) gave DFT its first guesses, and found no other low minimum by pushing the atoms around this vacancy. Also relaxed: O2, 0.10 eV higher (its largest move is Ru's 0.12 Å); O4, 0.48 eV higher (its largest move is Ru's 0.25 Å and its highest filled level lies about 0.9 eV above the valence band); another O4, 0.52 eV higher (its largest move is Ru's 0.27 Å and its highest filled level lies about 1.0 eV above the valence band); O3, 0.58 eV higher; another O3, 0.61 eV higher.", "The remaining notes are on the crystal's structure and ground state.", "Without a U, the gap in r²SCAN of a compound with moments on an open d shell can be several times too narrow.", "The ground state leaves out spin–orbit coupling, which is strong on Ru, and can change or remove the moments, and with them the order and any gap."]}, "run_times": {"this_property": ["The learned potential PET-OMat, relaxations of a supercell with a vacancy (113 atoms, 6 defect positions): 2.3 min on 16 vCPUs (AMD EPYC).", "r²SCAN relaxation in a fixed cell, 9 runs (4 k-points, spin-polarised): from 17 min (114 atoms, 4 steps) to 67 min (113 atoms, 15 steps) on 16 vCPUs, summing to 6.6 h.", "r²SCAN single point, 15 runs (spin-polarised): from 18 s (38 atoms, 12 k-points) to 23 min (113 atoms, 12 k-points) on 16 vCPUs (AMD EPYC), summing to 2.4 h.", "Together these used 146 vCPU-hours.", "Its runs, timed or not, include those on the perfect crystal, but not any shared ones behind its element's energy."]}}